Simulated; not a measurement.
{"formula": "Hf5MnCo4", "space_group": "P4/mmm", "property": "magnetic moments under pressure", "method": {"name": "r²SCAN, from cells of slightly less and more volume with the shape and atoms relaxed, at 0 K", "program": "dft", "known_error": "In our tests of r²SCAN on three strongly magnetic metals, the net moment's fall with pressure was within 12% of the measured one in two of them, but three times too small in YFe₂, and in 29 crystals whose d ln m/d ln V was 1 or more, another meta-GGA found no magnetic order in half, and typically differed by a factor of two in the rest."}, "notes": ["The values leave out spin–orbit coupling.", "The remaining notes are on the crystal's structure and ground state.", "r²SCAN puts the magnetic metals Cr, Fe and Co too low in energy beside many of their compounds, so one that has been made can seem unstable, most of all where that element is among its competing phases.", "r²SCAN can give a metal moments that are too large, or that the real one lacks, and can choose the wrong order."], "structure": {"cell": {"a": 3.16, "c": 15.821}, "sites": [["Hf", "1a", 0, 0, 0], ["Hf", "2g", 0, 0, 0.2009], ["Hf", "2g", 0, 0, 0.403], ["Mn", "1d", 0.5, 0.5, 0.5], ["Co", "2h", 0.5, 0.5, 0.0999], ["Co", "2h", 0.5, 0.5, 0.2989]], "relaxed_in": "r²SCAN", "starting_structure": "a calculated one from the Alexandria database"}, "values": {"log_moment_slope_with_log_volume": 1.74, "hydrostatic_bulk_modulus_GPa": 156}, "ground_state": {"method": "r²SCAN", "program": "dft", "energy_above_hull_meV_per_atom": 27, "magnetic_order": "ferrimagnetic"}, "notes_on_the_results": {"notes": ["With 2% less and more volume (steps of 0.02 in ln V), and the shape and atoms relaxed, in the same magnetic order, the pressure changes by +3.24 and −2.99 GPa, which is a bulk modulus of 156 GPa. Each 1% of volume changes a by 0.33% and c by 0.35%.", "The integral of the spin density's size, which is 0.78 μB per atom, changes by −3.50% when squeezed and by +3.47% when stretched, so d ln m/d ln V is 1.74. The net moment changes by +0.007 and −0.007 μB per formula unit."]}, "run_times": {"this_property": ["r²SCAN relaxation in a fixed cell, 5 runs (10 atoms, 576 k-points, spin-polarised): from 17 s to 59 s (both of those: 2 steps) on 16 vCPUs, summing to 3.1 min."]}}